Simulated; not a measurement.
{"material": "amorphous SiO₂/largely crystalline HfO₂ with an oxide layer of 75% Ti and 25% Tb", "family": "dipole layers between amorphous silica and largely crystalline hafnia", "design": {"dopant": "Tb", "codopant": "Ti", "share": 75}, "added_cations_1e14_per_cm2": {"Tb": 1.81, "Ti": 5.44}, "method": "Learned potentials made this structure. NEP89 quenched the two films, and PET-MAD relaxed them, and then, with every mass set to 25 u, melted the middle of the stack at 5000 K, held it at 3200 K for 4.5 ps, cooled it to 1400 K in 9 ps and then to 100 K, and relaxed it. r²SCAN in our DFT code at 500 eV (PAW, Γ point, dipole correction) then relaxed it for up to 12 steps, towards 0.12 eV/Å. Atoms tagged 0 stayed where the potentials put them, and those tagged 2 moved as one body. The undoped stacks' and crystalline oxides' values were calculated beforehand in our DFT code, with the same PAW files. A threshold shift is the vacuum step of a blank, which is the same stack with a layer of HfO₂, less this stack's. The learned potential is poor for open 4f shells, so it melted Y in place of Tb, and only the DFT relaxation tells the two apart. There Tb is trivalent, with its 4f electrons held in the core, so their levels are left out of the gap.", "check_against_measurements": "This method missed its check: for six elements, differences between mean shifts were 0.32 V off, where 0.25 was allowed and predicting no change gives 0.44. That supports a large change's direction, and not its size. The other quantities are unchecked. No measured shift was compared for Tb. Measured with Ti alone, in other stacks: about +0.25 V for 1 nm of its oxide (Maeng et al., Applied Physics Letters 96, 082905, 2010).", "limits": "There is no silicon channel, gate metal or fixed charge, and the layer was put at the interface by hand. The potentials have no explicit long-range electrostatics. PET-MAD's energies favour large dipoles more than r²SCAN's do, so it probably exaggerates differences between layers. The slab's free faces can set its gap. The melt's height is fixed by an assumed volume for each oxide, which the added thickness mostly repeats.", "note": "This is one small glass. Its step scatters from glass to glass by 0.6 to 1.2 V, depending on the layer, so only the mean of many is a prediction. A state's shares are as our DFT code divides it among the atoms, and another division would give other shares.", "caution": "Some of these results are doubtful; see the notes after them.", "zero_of_the_shifts": "The blank only adds HfO₂ to HfO₂, which should shift nothing, yet its vacuum step lies 0.26 ± 0.05 V from that of the stack with no layer, for an unknown cause. So the zero of these shifts is unsure by about that much, and those from the blank were mostly more negative than the measured ones. This layer's mean shift is negative from the blank and positive from the stack with no layer, so the calculation doesn't show which way it moves a threshold.", "threshold_shift_of_all_cells_V": {"mean": -0.127, "standard_error": 0.06, "cells": 128, "mean_from_the_stack_with_no_layer": 0.138}, "r2SCAN": {"vacuum_step_hafnia_less_silica_eV": -1.924, "slab_gap_eV": 3.257, "highest_filled_state_shares": {"O": 0.94, "Si": 0.0, "Hf": 0.03, "Tb": 0.0, "Ti": 0.02}, "lowest_empty_state_shares": {"O": 0.19, "Si": 0.0, "Hf": 0.02, "Tb": 0.0, "Ti": 0.79}, "threshold_shift_V": -0.02, "largest_force_left_eV_per_angstrom": 0.307, "dopants": {"Tb": {"effective_coordination_number": 6.37, "oxygen_bond_angstrom": 2.331, "share_of_its_oxygens_on_Si": 0.25, "share_of_its_oxygens_on_Hf": 0.67}, "Ti": {"effective_coordination_number": 4.54, "oxygen_bond_angstrom": 1.882, "share_of_its_oxygens_on_Si": 0.22, "share_of_its_oxygens_on_Hf": 0.74}}, "Si_O_Si_bridges": 45, "oxygens_on_one_Si": 6, "O_O_bonds": 0}, "structure_from_the_learned_potentials": {"cell_angstrom": [10.5, 10.5, 29.0], "elements": "O O O O O Si Si O Si Si Si Si O O O O O O Si O O O Si O Si Si O Si Si O O O O O O Si O O O O Si O O O O Si Si Si O O O Si Si Si O O O O O O O Si O O O Si O O Si Si O O Hf Hf O Hf Hf O Hf O O O O O Hf O O O O Hf O O Hf Hf Hf Hf Hf O Hf O O Hf Hf O O O O O O O O Hf O O Hf O Hf O O O O O Hf O O Hf O O O O O Hf O O O O Hf O Hf O O O Hf O O O Tb O O Ti O O O O Tb O O O Ti O O Ti O O Ti Ti Ti", "tags": "11100010101011010011110001001100010111001110101101010011110111000111000021212112221112111112212111112221211122222222222121111112212221112112122211111111111111111111111", "positions_angstrom": [[7.558, 0.368, 10.144], [1.354, 7.731, 9.862], [0.776, 1.524, 18.12], [3.056, 2.138, 5.304], [9.836, 2.84, 7.597], [6.588, 8.017, 8.554], [9.47, 7.004, 12.423], [6.633, 6.939, 7.349], [2.82, 8.225, 9.374], [5.746, 5.693, 6.861], [6.214, 3.324, 11.361], [9.728, 3.36, 6.042], [9.733, 9.412, 10.202], [3.167, 4.091, 13.01], [7.892, 8.933, 8.399], [3.229, 1.331, 13.68], [4.562, 0.267, 6.471], [6.863, 2.815, 7.537], [6.565, 6.569, 11.415], [2.551, 9.43, 15.219], [7.593, 2.471, 11.755], [6.43, 7.207, 9.932], [1.737, 2.535, 6.138], [1.404, 1.349, 7.214], [3.181, 6.99, 6.717], [0.831, 6.189, 10.056], [0.522, 5.616, 8.546], [4.098, 9.515, 7.338], [10.171, 9.781, 11.711], [6.826, 8.53, 15.222], [2.936, 9.624, 8.49], [5.341, 8.984, 8.227], [10.031, 4.957, 6.168], [1.017, 0.168, 11.744], [1.696, 6.51, 6.316], [0.986, 1.752, 11.28], [3.722, 8.331, 10.703], [2.918, 6.812, 12.778], [3.284, 7.019, 8.352], [5.412, 4.876, 8.223], [3.565, 10.348, 14.283], [0.49, 1.769, 9.724], [6.487, 4.924, 11.411], [1.871, 3.975, 6.906], [5.087, 2.691, 12.328], [6.883, 3.196, 5.942], [2.285, 5.342, 12.483], [3.501, 2.55, 12.608], [3.531, 8.483, 6.215], [9.418, 6.455, 13.95], [0.426, 2.668, 5.182], [3.979, 7.918, 12.246], [5.512, 3.273, 8.337], [0.095, 1.511, 8.169], [10.076, 6.223, 11.097], [7.919, 7.161, 12.03], [1.948, 5.297, 10.873], [8.38, 3.404, 17.529], [6.562, 4.777, 5.812], [9.01, 0.248, 12.304], [0.013, 2.612, 12.266], [8.646, 10.068, 9.214], [9.449, 0.382, 8.072], [4.343, 6.039, 6.137], [8.344, 2.953, 5.334], [7.575, 0.776, 11.732], [5.69, 2.894, 9.883], [3.973, 9.268, 13.135], [0.892, 5.282, 7.008], [4.426, 1.811, 6.095], [4.299, 2.592, 7.518], [5.72, 2.302, 5.247], [7.412, 1.8, 23.388], [9.97, 1.994, 16.604], [2.159, 0.656, 23.808], [9.325, 5.398, 18.413], [3.911, 1.807, 23.388], [6.337, 9.479, 19.91], [7.919, 0.068, 18.862], [2.156, 5.91, 23.816], [0.409, 3.06, 21.809], [9.159, 8.35, 23.757], [1.515, 5.797, 16.079], [9.151, 6.875, 19.97], [3.657, 3.026, 19.677], [5.664, 0.656, 23.811], [6.4, 7.307, 17.62], [7.768, 3.98, 14.206], [2.057, 4.188, 20.135], [7.49, 3.248, 19.621], [6.396, 1.692, 18.854], [0.407, 5.585, 22.001], [3.907, 7.06, 23.385], [0.378, 2.743, 19.729], [9.16, 9.718, 22.279], [8.233, 7.717, 16.302], [7.244, 7.67, 19.691], [3.662, 4.382, 18.155], [5.359, 5.579, 18.299], [7.325, 5.299, 18.973], [9.157, 5.908, 23.818], [0.408, 1.803, 23.388], [5.66, 9.721, 22.282], [3.743, 9.566, 18.253], [5.659, 5.912, 23.815], [2.09, 9.522, 20.17], [3.756, 6.918, 17.78], [0.445, 4.125, 18.126], [7.412, 0.335, 21.99], [5.658, 3.098, 23.762], [9.16, 3.095, 23.771], [2.158, 9.724, 22.279], [2.156, 8.351, 23.751], [0.408, 8.311, 21.798], [7.41, 7.057, 23.388], [0.408, 0.338, 21.993], [9.159, 4.467, 22.296], [7.418, 3.058, 21.809], [5.655, 8.352, 23.757], [1.004, 9.46, 17.91], [3.91, 8.312, 21.799], [5.329, 6.889, 19.957], [1.994, 5.656, 18.052], [0.219, 6.806, 18.047], [8.693, 0.601, 17.078], [3.665, 8.086, 19.64], [6.307, 2.214, 16.068], [7.414, 8.307, 21.801], [3.908, 5.584, 22.002], [6.292, 10.19, 17.29], [3.912, 0.338, 21.995], [5.659, 4.472, 22.293], [2.161, 3.097, 23.763], [3.706, 1.619, 18.126], [9.307, 4.176, 20.165], [6.519, 0.28, 12.799], [0.407, 7.059, 23.385], [5.504, 3.993, 20.032], [0.184, 8.221, 19.561], [9.158, 0.651, 23.809], [9.264, 9.63, 20.187], [7.411, 5.584, 22.001], [2.156, 4.47, 22.292], [3.911, 3.06, 21.806], [4.776, 0.072, 15.362], [2.022, 6.984, 19.704], [4.897, 8.548, 16.527], [10.247, 3.59, 15.139], [8.827, 1.586, 14.66], [0.15, 5.428, 14.977], [0.669, 0.751, 15.61], [5.396, 7.161, 12.349], [10.281, 8.418, 12.543], [5.947, 4.899, 16.467], [7.056, 0.212, 14.895], [2.543, 2.222, 11.339], [8.775, 5.743, 16.414], [0.965, 5.239, 13.385], [2.259, 0.304, 18.727], [9.869, 8.641, 15.627], [8.954, 1.747, 19.659], [9.209, 2.937, 13.632], [2.161, 1.604, 20.12], [8.444, 8.592, 18.134], [5.397, 1.224, 17.317], [0.848, 9.566, 16.038], [7.286, 3.902, 15.978]]}, "structure_after_r2SCAN": {"cell_angstrom": [10.5, 10.5, 29.0], "elements": "O O O O O Si Si O Si Si Si Si O O O O O O Si O O O Si O Si Si O Si Si O O O O O O Si O O O O Si O O O O Si Si Si O O O Si Si Si O O O O O O O Si O O O Si O O Si Si O O Hf Hf O Hf Hf O Hf O O O O O Hf O O O O Hf O O Hf Hf Hf Hf Hf O Hf O O Hf Hf O O O O O O O O Hf O O Hf O Hf O O O O O Hf O O Hf O O O O O Hf O O O O Hf O Hf O O O Hf O O O Tb O O Ti O O O O Tb O O O Ti O O Ti O O Ti Ti Ti", "tags": "11100010101011010011110001001100010111001110101101010011110111000111000021212112221112111112212111112221211122222222222121111112212221112112122211111111111111111111111", "positions_angstrom": [[7.554, 0.432, 10.087], [1.314, 7.792, 9.798], [1.013, 1.409, 17.597], [3.056, 2.138, 5.304], [9.836, 2.84, 7.597], [6.588, 8.017, 8.554], [9.56, 7.03, 12.407], [6.633, 6.939, 7.349], [2.802, 8.23, 9.352], [5.746, 5.693, 6.861], [6.187, 3.419, 11.335], [9.728, 3.36, 6.042], [9.704, 9.494, 10.236], [2.829, 4.102, 13.075], [7.892, 8.933, 8.399], [3.25, 1.4, 13.611], [4.562, 0.267, 6.471], [6.863, 2.815, 7.537], [6.634, 6.626, 11.41], [2.18, 9.643, 14.95], [7.544, 2.51, 11.717], [6.46, 7.246, 9.937], [1.737, 2.535, 6.138], [1.404, 1.349, 7.214], [3.181, 6.99, 6.717], [0.799, 6.253, 10.01], [0.522, 5.616, 8.546], [4.098, 9.515, 7.338], [10.154, 9.855, 11.734], [6.773, 8.304, 14.712], [2.936, 9.624, 8.49], [5.341, 8.984, 8.227], [10.031, 4.957, 6.168], [0.977, 0.273, 11.783], [1.696, 6.51, 6.316], [1.032, 1.814, 11.209], [3.697, 8.323, 10.683], [2.984, 6.789, 12.8], [3.284, 7.019, 8.352], [5.412, 4.876, 8.223], [3.422, 10.381, 14.178], [0.544, 1.755, 9.68], [6.56, 4.988, 11.341], [1.871, 3.975, 6.906], [5.015, 2.991, 12.363], [6.883, 3.196, 5.942], [2.163, 5.439, 12.434], [3.442, 2.663, 12.595], [3.531, 8.483, 6.215], [9.33, 6.709, 14.019], [0.426, 2.668, 5.182], [3.99, 7.908, 12.207], [5.512, 3.273, 8.337], [0.095, 1.511, 8.169], [10.0, 6.307, 10.974], [7.981, 7.217, 12.027], [1.953, 5.393, 10.81], [8.343, 3.296, 17.018], [6.562, 4.777, 5.812], [8.934, 0.295, 12.355], [0.021, 2.774, 12.03], [8.634, 10.083, 9.196], [9.449, 0.382, 8.072], [4.343, 6.039, 6.137], [8.344, 2.953, 5.334], [7.511, 0.822, 11.661], [5.655, 2.903, 9.893], [3.922, 9.23, 13.131], [0.892, 5.282, 7.008], [4.426, 1.811, 6.095], [4.299, 2.592, 7.518], [5.72, 2.302, 5.247], [7.557, 1.65, 22.915], [10.099, 2.22, 16.303], [2.304, 0.507, 23.334], [9.475, 5.318, 18.112], [4.056, 1.657, 22.914], [6.37, 9.282, 19.466], [8.089, -0.102, 18.345], [2.301, 5.761, 23.342], [0.554, 2.91, 21.336], [9.304, 8.2, 23.284], [1.672, 5.65, 15.763], [9.286, 6.776, 19.595], [3.792, 2.847, 19.206], [5.809, 0.507, 23.338], [6.525, 7.108, 17.108], [7.911, 4.231, 13.838], [2.167, 4.047, 19.61], [7.606, 3.067, 19.134], [6.568, 1.476, 18.367], [0.552, 5.436, 21.528], [4.052, 6.911, 22.912], [0.52, 2.536, 19.287], [9.305, 9.568, 21.806], [8.25, 7.547, 15.748], [7.375, 7.521, 19.238], [3.825, 4.186, 17.7], [5.526, 5.387, 17.824], [7.471, 5.172, 18.558], [9.302, 5.759, 23.345], [0.553, 1.653, 22.915], [5.805, 9.572, 21.809], [3.89, 9.417, 17.767], [5.804, 5.763, 23.342], [2.244, 9.365, 19.702], [3.903, 6.727, 17.361], [0.444, 3.87, 17.628], [7.556, 0.185, 21.517], [5.803, 2.949, 23.289], [9.305, 2.945, 23.298], [2.303, 9.574, 21.806], [2.301, 8.202, 23.278], [0.553, 8.162, 21.325], [7.555, 6.908, 22.914], [0.553, 0.189, 21.52], [9.304, 4.318, 21.823], [7.563, 2.908, 21.336], [5.8, 8.203, 23.284], [0.998, 9.38, 17.511], [4.055, 8.163, 21.326], [5.492, 6.689, 19.5], [2.207, 5.502, 17.73], [0.464, 6.624, 17.781], [9.054, 0.521, 16.717], [3.898, 7.955, 19.19], [6.225, 1.92, 15.63], [7.559, 8.157, 21.328], [4.053, 5.435, 21.529], [6.549, 9.944, 16.793], [4.057, 0.189, 21.522], [5.804, 4.323, 21.82], [2.306, 2.948, 23.29], [3.829, 1.434, 17.728], [9.44, 3.998, 19.725], [6.43, 0.309, 12.681], [0.552, 6.91, 22.912], [5.65, 3.792, 19.548], [0.374, 8.112, 19.143], [9.303, 0.502, 23.336], [9.381, 9.487, 19.717], [7.556, 5.435, 21.528], [2.301, 4.321, 21.818], [4.056, 2.91, 21.332], [4.642, -0.069, 15.263], [2.28, 6.844, 19.345], [4.983, 8.293, 16.003], [10.396, 3.645, 14.742], [8.568, 1.965, 14.593], [0.142, 5.468, 14.877], [0.488, 1.024, 14.976], [5.426, 7.189, 12.31], [10.358, 8.463, 12.486], [6.074, 4.641, 16.033], [7.422, -0.033, 14.635], [2.59, 2.271, 11.267], [9.129, 5.729, 16.167], [0.695, 5.669, 13.082], [2.377, 0.123, 18.255], [9.415, 9.105, 15.105], [9.131, 1.614, 19.149], [9.19, 3.061, 13.337], [2.283, 1.437, 19.687], [8.561, 8.392, 17.656], [5.428, 0.874, 16.883], [0.455, 9.915, 15.7], [7.255, 3.483, 15.457]]}, "notes_on_the_results": {"known_limit": "Where our DFT code holds a lanthanide's 4f shell in the core, it uses pslibrary's PAW files with an added f projector. That projector was set by agreement with VASP, so a repeat in VASP isn't wholly independent. "}, "run_times": ["melt and quench of 2 cells with the learned potential PET-MAD, 64 runs (167 atoms): 2,082 to 5,155 s each on 4 vCPUs (AMD EPYC, Intel Xeon).", "r²SCAN relaxation in our DFT code, 128 runs (167 atoms): 120 to 1,335 s each on 16 vCPUs (AMD EPYC, Intel Xeon).", "HSE06 single point in our DFT code, 4 runs (167 atoms): 457 to 1,070 s each on 16 vCPUs (AMD EPYC, Intel Xeon)."]}